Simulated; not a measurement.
{"formula": "InGaAl2Cl8", "space_group": "P-3m1", "property": "band gap", "method": {"name": "HSE06, without phonons or spin–orbit coupling, but for the values that name the coupling", "program": "dft"}, "values": {"band_gap_eV": 4.71, "gap_type": "indirect", "valence_top_at": "K", "conduction_bottom_at": "Γ", "least_direct_gap_eV": 4.88, "least_direct_gap_at": "M", "band_gap_with_spin_orbit_eV": 4.7}, "structure": {"cell": {"a": 7.05, "c": 9.342}, "sites": [["In", "1a", 0, 0, 0], ["Ga", "1b", 0, 0, 0.5], ["Al", "2d", "1/3", "2/3", 0.1857], ["Cl", "2d", "1/3", "2/3", 0.9585], ["Cl", "6i", 0.1686, 0.8314, 0.2679]], "relaxed_in": "r²SCAN+rVV10", "starting_structure": "a calculated one from the Alexandria database"}, "ground_state": {"method": "r²SCAN+rVV10", "program": "dft", "energy_above_hull_meV_per_atom": 76, "band_gap_eV": 4.19, "magnetic_order": "none"}, "notes_on_the_results": {"notes": ["The gap with spin–orbit coupling is HSE06's, less the 0.01 eV that the coupling takes from the gap in r²SCAN on this structure."], "on_the_method": {"known_error": "In our tests on ten ionic halides to which it gave 4 to 6 eV, HSE06 was 1.1 to 2.6 eV narrower than the measured band gap."}}, "run_times": {"this_property": ["HSE06 single point with band energies (12 atoms, 18 k-points, bands at 2 k-points): 24 s on 16 vCPUs (Intel Xeon).", "r²SCAN single point, 2 runs (12 atoms): 10 s (36 k-points) and 20 s (108 k-points) on 4 vCPUs (Intel Xeon).", "r²SCAN single point with band energies, 2 runs (12 atoms, 36 k-points): 19 s (bands at 16 k-points) and 25 s (bands at 25 k-points) on 4 vCPUs (Intel Xeon).", "r²SCAN+SOC single point with band energies (12 atoms, 36 k-points, with a search for the band edges over many further k-points): 14 s on 16 vCPUs (Intel Xeon).", "Together these used 15 vCPU-minutes.", "Of these, the runs added for a study of the band edges with spin–orbit coupling (methods run: r²SCAN, r²SCAN+SOC) used 8.7 vCPU-minutes.", "A calculation may also rest on runs that weren't added for it."]}}